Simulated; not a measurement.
{"formula": "C22H36N4O12", "space_group": "P-1", "property": "refractive index and optical absorption", "method": {"name": "r²SCAN+rVV10 by independent particles, moved to HSE06's gap, without excitons, local fields, phonons or spin–orbit coupling", "program": "dft", "known_error": "In our tests on three crystals of molecules or rare-gas atoms the refractive index was 6 to 9% too high, partly because their relaxed cells are denser than the measured ones."}, "notes": ["Local fields, which are strong in a molecule or a molecular ion, would lower the index most along its bonds, and can halve the birefringence, though they hardly changed a carbonate's.", "The onsets rest on HSE06's gap, which is too narrow in such crystals, and leave out excitons, which lower a real edge and so take back much of that error, or reverse it. In our two tests, that gap lay 0.3 and 0.4 eV above the measured edge of absorption.", "Coordinates of k are in the reciprocal axes of the conventional cell.", "The remaining notes are on the crystal's structure and ground state.", "In a crystal of molecules, the gap in r²SCAN+rVV10 was typically 35 to 45% narrower than by G₀W₀ in our tests."], "values": {"refractive_index_at_long_wavelengths": 1.62, "electronic_permittivity": 2.63, "refractive_index_at_589_nm": 1.64, "refractive_index_at_589_nm_by_polarisation": {"at 41° from c": 1.52, "nearly perpendicular to the ac plane": 1.63, "at 42° from a": 1.77}, "birefringence_at_long_wavelengths": 0.234, "birefringence_at_589_nm": 0.259, "abbe_number": 37, "onset_of_direct_absorption_at_1_per_μm_eV": 4.6, "onset_above_band_gap_eV": 0.36, "onset_of_direct_absorption_at_10_per_μm_eV": 5.23, "direct_absorption_at_589_nm_per_μm": 0, "efficiency_of_an_ideal_solar_cell_0.5_μm_thick_by_direct_absorption_percent": 0.0}, "structure": {"cell": {"a": 6.67, "b": 8.684, "c": 11.016, "alpha": 102.12, "beta": 90.93, "gamma": 92.61}, "sites": [["C", "2i", 0.0017, 0.3184, 0.1277], ["C", "2i", 0.075, 0.4998, 0.5407], ["C", "2i", 0.0961, 0.5311, 0.875], ["C", "2i", 0.0921, 0.0669, 0.6421], ["C", "2i", 0.1518, 0.3091, 0.207], ["C", "2i", 0.2441, 0.6195, 0.5569], ["C", "2i", 0.2447, 0.1585, 0.2151], ["C", "2i", 0.2844, 0.0822, 0.8382], ["C", "2i", 0.4241, 0.1902, 0.9316], ["C", "2i", 0.4271, 0.1968, 0.672], ["C", "2i", 0.4317, 0.6962, 0.236], ["H", "2i", 0.0449, 0.9543, 0.3104], ["H", "2i", 0.0563, 0.7873, 0.937], ["H", "2i", 0.0597, 0.1354, 0.5724], ["H", "2i", 0.0733, 0.4149, 0.6001], ["H", "2i", 0.1434, 0.0578, 0.881], ["H", "2i", 0.1563, 0.9559, 0.5995], ["H", "2i", 0.1664, 0.2692, 0.7718], ["H", "2i", 0.2086, 0.4144, 0.2717], ["H", "2i", 0.2903, 0.6762, 0.2792], ["H", "2i", 0.3075, 0.6819, 0.0591], ["H", "2i", 0.3054, 0.869, 0.15], ["H", "2i", 0.3527, 0.9714, 0.7982], ["H", "2i", 0.3536, 0.2998, 0.9712], ["H", "2i", 0.389, 0.2541, 0.5962], ["H", "2i", 0.4652, 0.1314, 1.0059], ["H", "2i", 0.4889, 0.6895, 0.6539], ["H", "2i", 0.4925, 0.0843, 0.6334], ["H", "2i", 0.4978, 0.5833, 0.2005], ["O", "2i", 0.0249, 0.406, 0.804], ["O", "2i", 0.1887, 0.0343, 0.1382], ["O", "2i", 0.2465, 0.5371, 0.9467], ["O", "2i", 0.2522, 0.7284, 0.5023], ["O", "2i", 0.3832, 0.5964, 0.6373], ["O", "2i", 0.3748, 0.1637, 0.3014], ["N", "2i", 0.2384, 0.161, 0.7336], ["N", "2i", 0.3888, 0.7673, 0.1276]], "relaxed_in": "r²SCAN+rVV10", "starting_structure": "a measured one from the Crystallography Open Database"}, "ground_state": {"method": "r²SCAN+rVV10", "program": "dft", "energy_above_hull_meV_per_atom": 164, "magnetic_order": "none"}, "notes_on_the_results": {"notes": ["Every transition is moved up by 1.27 eV, which makes the least direct gap 4.26 eV, as in HSE06. That is also its band gap, to within 0.02 eV.", "The transition across r²SCAN+rVV10's least direct gap, at the zone-boundary point k = (0.5, −0.5, 0.5), is forbidden or nearly so: its Kane energy 2|p|²/m is under 0.01 eV. The first transition at that point whose mean Kane energy is 1 eV or more lies 1.30 eV higher.", "Direct absorption that is under 1 per μm, but can still matter in a thick piece, begins at the least direct gap of 4.26 eV.", "Some polarisation reaches 1 per μm at 4.42 eV, and at 5.06 eV all of them do, a spread of 0.65 eV. The first polarisation lies at 31° from c and the last at 44° from c, 75° apart. In between, the strongest absorption falls back to 1.5 per μm, at 4.55 eV.", "Up to 11 eV, the mean ε₂, smoothed by 0.1 eV, has peaks of 2.6 at 5.7 eV, 2.2 at 6.1 eV and 1.8 at 9.2 eV."]}, "run_times": {"this_property": ["HSE06 single point with band energies (74 atoms, 18 k-points, bands at 6 k-points): 43 s on 32 vCPUs (Intel Xeon).", "r²SCAN+rVV10 single point with independent-particle optics (74 atoms, 36 k-points, 18-point k-mesh for the optics, 270 bands, k·p interpolation between the k-points): 55 s on 16 vCPUs (Intel Xeon).", "r²SCAN+rVV10 single point with independent-particle optics (74 atoms, 36 k-points, 1 k-point for the optics, 99 empty bands): 28 s on 16 vCPUs (AMD EPYC).", "Together these used 45 vCPU-minutes."]}}